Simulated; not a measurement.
{"property": "capture of carriers at a defect's level", "host": "α-Al₂O₃", "formula": "Al2O3", "space_group": "R-3c", "defect": "Mn on a site of Al", "symbol": "Mn_Al", "level": "(+1/0)", "series": ["Capture at the levels of Mn_Al in α-Al₂O₃", "Capture at the (+1/0) level of Mn_Al in α-Al₂O₃, alone and with a neighbouring defect", "Capture at the (+1/0) level of defects on a site of Al in α-Al₂O₃", "Capture at the (+1/0) level of Mn on a cation's site, in several hosts"], "method": "Every value is calculated by DFT, and not measured, in our plane-wave PAW DFT code. Each is under its method's name: the screened hybrid HSE06; DD-r²SCAN, which is r²SCAN with a share of 1/ε∞ = 0.322 of unscreened exact exchange; the middle-range hybrid HISS; or plain r²SCAN, whose gap is too narrow. The cell has 190 sites, on r²SCAN's lattice, with one mean-value k-point and smooth cutoffs centred on 510 eV (HSE06 and HISS) and 540 eV (DD-r²SCAN and r²SCAN). Each charge's start came from a search of many sites, shapes and spins in r²SCAN and HSE06. HSE06 relaxed those starts. To find two states that a downhill path joins, one charge's structure is then given the other charge and relaxed. Each method relaxed both states at those spins, and followed each along the line through the minima, with closed shells kept unpolarised. Lower electronic states were searched for at both minima's structures, and not at the other points. The points take a looser SCF tolerance than the default, which moved a test's energy by under 0.2 meV. Where the carrier leaves its orbital on the defect, the difference of the two curves is extended as a straight line. Levels have Kumagai and Oba's correction (Phys. Rev. B 89, 195205), and count from that method's own band edges. The ions beyond the cell are added, as a second vibration that a point charge displaces, to the relaxation energies, Huang–Rhys factors, light, barriers and cross-sections. Cross-sections follow Alkauskas, Yan and Van de Walle (Phys. Rev. B 90, 075202), on each method's anharmonic curves. All take HSE06's electron–phonon coupling with the bands within 26 meV of the edge, uncorrected for the cell's charge, and a point charge's Sommerfeld factor at HSE06's harmonic mean mass. That analysis is by our own code. There is no spin–orbit coupling, dispersion term, vibrational entropy or narrowing of the gap by vibrations.", "lab_check": {"result": "This kind missed most of the marks that were set before it was compared with measurements. Only its levels passed. The figures are HSE06's, mostly for Si, Ge and GaN, and no gate oxide or silicon nitride was checked.", "levels": "Passed in HSE06 and DD-r²SCAN, and missed in the other two. 55 of 57 were found, and missed by 0.13 eV on average (10% of the gap), and by up to 0.67. DD-r²SCAN's missed by 0.13, HISS's by 0.18 and r²SCAN's by 0.28. Differences within a host missed by 0.14 eV, which is 90% of their mean size, though those over 0.2 eV had the right sign in 93% of pairs. The only three in oxides (Ga₂O₃ and ZnO) were all about 0.4 eV too shallow (34 to 71% of their depth). HSE06's gaps of GaN and AlN are 8% too narrow, and the other hybrids' 5 to 16% too wide. Oxides' gaps may be further off.", "relaxation_energies": "Missed. 20 were too large by 0.17 eV on average (53% of the measured mean), as an offset and not a factor, and the other hybrids' were larger still. In GaN about 0.07 eV of that comes from how the measured ones are defined. Changes within a host were good to 28%, and those over 0.1 eV had the right sign in 96% of pairs. Ten phonon energies were 37% too low, largely as they leave out the ions beyond the cell.", "light": "Missed. All 16 energies were too low, by 0.45 eV on average (17%; DD-r²SCAN's missed by 12% and HISS's by 11%) and by up to 1.3 in ZnO, though changes over 0.2 eV within a host all had the right sign. Ten widths in GaN were within 11% on average, but their order was unreliable.", "cross_sections": "Missed badly. 30 of 44 got a value. The 16 that release under three times their relaxation energy were off by a median factor of 10, and by up to 10⁵. The other 14 were off by a median factor of about 6,000, and by up to 10¹⁰ or more, nearly all too low, as were all 7 at attractive centres.", "barriers": "Missed. The cross-sections' own had a value for only 11, which missed by 0.02 eV on average, or as much as their size. Of the 16 classical barriers on the curves, 8 were under 0.1 eV, and the rest were 0.12 to 2.3 eV. So a high barrier or a small cross-section here doesn't show that the real capture is slow."}, "known_error": "A random sample, of 69 levels of 25 defects, was repeated in HSE06 in a cell about twice as large, at one k-point. In gaps over 2 eV the levels moved by 0.3% of the gap on average, the relaxation energies by 1.5% of their mean and the barriers by 5% of theirs. In narrower gaps those were 1.3%, 7% and 27%, the last mostly in a few cases. Cross-sections typically moved under twofold, but at worst by over 10⁵ (in Ge). By the later, fuller set of those repeats, about one in nine distances between the minima, and one in seven Huang–Rhys factors, moved by 10% or more. Searching 26 crossings in all coordinates changed their barriers by about 20% of their mean, and lowered 5 by over 0.1 eV. In a small cell, VASP's HSE06 repeated 172 sums of the two relaxation energies to 0.3% of their mean in the wider gaps, and to 0.5% in the narrower. In one more it ended in another electronic state, and was 55% higher. A barrier that rests on an extended curve is rough. Searching 47 defects again, with three times the random moves, found a state that was over 0.1 eV lower at 5 of their 154 stable charges (3%), all in oxides.", "definitions": "Q is the mass-weighted distance along the straight line from the higher charge's minimum (x = 0) to the lower's (x = 1). A charge's relaxation energy is its energy at the other's structure above its own minimum. Its phonon energy is from the cell's curvature along Q about that minimum, and its Huang–Rhys factor counts the phonons in its relaxation. A barrier on the curves is the least classical energy at which the two states meet, with the carrier at its band's edge. Tunnelling or a crossing off the line can make a real activation energy far lower, and a repulsive centre's field adds to it. Marcus's is (released − λ)²/4λ, for the mean relaxation energy λ, where the two are within twofold. A capture is inverted if it releases more than the final charge's relaxation energy. Light's energies are vertical ones, between the level and that band's edge. They're given where they lie in the gap and both charges keep the carrier on the defect, and don't show that it glows. A width is at half height, for a Gaussian. It takes one vibration along the line for all those in the cell, and so is narrower than they would give wherever soft and stiff ones both take part. A cross-section is for direct capture by many phonons alone, into one final structure, and is the coefficient over √(3kT/m), with the density-of-states mass. It leaves out capture through excited or hydrogen-like states, other vibrations, Auger capture and light, so a real one can be far larger. The carrier is taken to be in its band, though many oxides trap holes by themselves. A host's atom between the sites, with an empty site beside it, has sometimes just swung aside by about 1 Å, with its bonds whole. A small v is a vacancy.", "notes_with_values_in_HSE06_unless_they_name_another_method": ["Some of these results are doubtful; see the notes after them."], "band_gap_eV": {"HSE06": 8.11, "DD-r²SCAN": 10.15, "HISS": 9.45, "r²SCAN": 7.15}, "level_above_valence_band_eV": {"HSE06": 2.67, "DD-r²SCAN": 3.22, "HISS": 2.87, "r²SCAN": 2.48}, "distance_between_the_minima_u½Å": {"HSE06": 1.46, "DD-r²SCAN": 1.44, "HISS": 1.49, "r²SCAN": 1.39}, "longest_move_of_an_atom_Å": {"HSE06": 0.18, "DD-r²SCAN": 0.15, "HISS": 0.19, "r²SCAN": 0.14}, "part_of_each_relaxation_energy_from_ions_beyond_the_cell_eV": 0.39, "states": [{"charge": 1, "net_spin_μB": 3, "structure_in_HSE06": "One Mn lies on a 6-fold site of Al, with 6 O at 1.86 to 1.92 Å.", "relaxation_energy_eV": {"HSE06": 1.39, "DD-r²SCAN": 1.45, "HISS": 1.49, "r²SCAN": 1.3}, "phonon_energy_meV": {"HSE06": 66, "DD-r²SCAN": 69, "HISS": 68, "r²SCAN": 66}, "Huang_Rhys_factor": {"HSE06": 19.0, "DD-r²SCAN": 19.0, "HISS": 20.0, "r²SCAN": 17.0}}, {"charge": 0, "net_spin_μB": 4, "structure_in_HSE06": "One Mn lies on a 6-fold site of Al, with 6 O at 1.90 to 2.12 Å.", "relaxation_energy_eV": {"HSE06": 1.53, "DD-r²SCAN": 1.63, "HISS": 1.63, "r²SCAN": 1.44}, "phonon_energy_meV": {"HSE06": 65, "DD-r²SCAN": 68, "HISS": 67, "r²SCAN": 66}, "Huang_Rhys_factor": {"HSE06": 21.0, "DD-r²SCAN": 22.0, "HISS": 22.0, "r²SCAN": 20.0}}], "electron_capture": {"reaction": "Mn_Al(+1) + e⁻ → Mn_Al(0)", "centre": "attractive", "energy_released_eV": {"HSE06": 5.44, "DD-r²SCAN": 6.93, "HISS": 6.58, "r²SCAN": 4.67}, "barrier_rests_on_an_extended_curve_in": "HSE06, DD-r²SCAN, HISS and r²SCAN", "barrier_on_the_curves_eV": {"HSE06": "over 2.5", "DD-r²SCAN": "over 2.5", "HISS": "over 2.5"}, "Marcus's_barrier_eV": {"HSE06": "over 2.5", "DD-r²SCAN": "over 2.5", "HISS": "over 2.5", "r²SCAN": 1.98}, "emitted_light_eV": {"HSE06": 3.91, "DD-r²SCAN": 5.3, "HISS": 4.95, "r²SCAN": 3.23}, "its_width_at_0_K_eV": {"DD-r²SCAN": 0.87, "r²SCAN": 0.81}, "absorbed_light_that_frees_the_carrier_eV": {"HSE06": 6.83, "DD-r²SCAN": 8.38, "HISS": 8.07, "r²SCAN": 5.97}, "doubts_on_the_cross_section": "In HSE06 the capture releases over three times its relaxation energy, where one vibration gives far too little, and other routes usually take over. An attractive centre often captures much faster through its hydrogen-like states.", "direct_multiphonon_cross_section_at_300_K_cm²": {"HSE06": "under 1e-24", "DD-r²SCAN": "under 1e-24", "HISS": "under 1e-24", "r²SCAN": "under 1e-24"}, "in_HSE06": {"coupling_eV_per_u½Å": 0.044, "coupling_taken_at": "Mn_Al(0)", "Sommerfeld_factor_at_300_K": 10.0}}, "hole_capture": {"reaction": "Mn_Al(0) + h⁺ → Mn_Al(+1)", "centre": "neutral", "energy_released_eV": {"HSE06": 2.67, "DD-r²SCAN": 3.22, "HISS": 2.87, "r²SCAN": 2.48}, "Marcus's_barrier_eV": {"HSE06": 0.25, "DD-r²SCAN": 0.46, "HISS": 0.27, "r²SCAN": 0.22}, "emitted_light_eV": {"HSE06": 1.28, "DD-r²SCAN": 1.77, "HISS": 1.37, "r²SCAN": 1.18}, "its_width_at_0_K_eV": {"HSE06": 0.73, "DD-r²SCAN": 0.75, "HISS": 0.76, "r²SCAN": 0.71}, "absorbed_light_that_frees_the_carrier_eV": {"HSE06": 4.2, "DD-r²SCAN": 4.85, "HISS": 4.5, "r²SCAN": 3.92}, "doubts_on_the_cross_section": "With the coupling at Mn_Al(+1) instead, HSE06 gives 3.2e-19 cm², though that coupling may be another orbital's.", "direct_multiphonon_cross_section_at_300_K_cm²": {"HSE06": 2.9e-20, "DD-r²SCAN": 4.3e-22, "HISS": 1.9e-20, "r²SCAN": 4.8e-20}, "its_range_among_the_hybrids_in_decades": 1.8, "in_HSE06": {"coupling_eV_per_u½Å": 0.0053, "coupling_taken_at": "Mn_Al(0)", "Sommerfeld_factor_at_300_K": 1.0, "coefficient_at_300_K_cm³_per_s": 2.3e-13, "cross_section_cm²": {"150 K": 2.6e-20, "450 K": 4.9e-20}, "its_activation_energy_near_300_K_eV": 0.02}}, "agreement_between_methods": {"the_level_lies": {"in the gap's lower half": "HSE06, DD-r²SCAN, HISS and r²SCAN"}, "the_lower_barrier_on_the_curves_is": {"the hole's": "HSE06, DD-r²SCAN, HISS and r²SCAN"}, "the_electron's_capture_is": {"inverted": "HSE06, DD-r²SCAN, HISS and r²SCAN"}, "the_hole's_capture_is": {"inverted": "HSE06, DD-r²SCAN, HISS and r²SCAN"}, "range_of_λ_among_the_hybrids_as_percent_of_its_mean": 7}, "atoms_in_HSE06": {"orbital_that_takes_the_carrier": "By Löwdin's projections at x = 0.5 and one k-point, which can make like atoms differ, it has 50% on Mn1 (mostly d), 15% on O3 (mostly p) and 15% on O5 (mostly p), and 0% on the half of the atoms that is furthest from the defect.", "bonds_and_near_distances_that_change_most_Å_from_+1_to_0": ["O5–Mn1 1.920 → 2.120", "O3–Mn1 1.864 → 2.007", "O3–Al4 2.027 → 1.890", "O5–Al2 1.903 → 1.818", "Al3–O2 2.027 → 1.944", "Al1–O5 2.016 → 1.944"], "columns": "atom | place at x = 0, in Å from the defect's middle | move to x = 1, in Å | moments at x = 0 and 1, in μB | Bader charges likewise", "nearest_atoms": ["Mn1 | 0.00 0.00 0.00 | 0.00 0.00 0.07 | 2.82 3.60 | 2.06 1.88", "O1 | 0.73 1.47 0.89 | 0.03 0.06 0.03 | 0.04 0.04 | -1.49 -1.57", "O2 | 0.90 -1.37 0.89 | 0.05 -0.04 0.03 | 0.04 0.04 | -1.49 -1.57", "O3 | -1.64 -0.10 0.89 | -0.17 -0.03 0.06 | 0.04 0.10 | -1.49 -1.65", "O4 | -0.71 1.26 -1.26 | 0.00 0.02 -0.01 | 0.00 0.02 | -1.53 -1.60", "O5 | 1.45 -0.01 -1.26 | 0.09 -0.02 -0.12 | 0.00 0.08 | -1.53 -1.67", "O6 | -0.74 -1.25 -1.26 | 0.00 -0.02 0.00 | 0.00 0.02 | -1.53 -1.60", "Al1 | 0.00 0.00 -2.66 | 0.04 0.00 0.06 | 0.01 0.01 | 2.59 2.59", "Al2 | 2.40 1.40 -2.11 | 0.01 -0.02 -0.01 | 0.00 0.01 | 2.59 2.59", "Al3 | 2.40 -1.37 2.26 | -0.01 -0.01 -0.03 | 0.00 0.01 | 2.59 2.59", "Al4 | -2.39 -1.39 2.26 | -0.02 0.03 -0.01 | 0.00 0.01 | 2.59 2.59"]}, "curves_in_HSE06": {"columns": "x | Q in u½Å | the cell's energy in eV above its own minimum, of Mn_Al(+1) | of Mn_Al(0). Brackets mark a point that the curve leaves out, as one charge's electrons are changing their state there or before it, and a dash one that wasn't obtained.", "points": ["-1.39 | -2.03 | 2.627 | –", "-1.05 | -1.53 | 1.421 | –", "-0.71 | -1.04 | 0.618 | –", "-0.36 | -0.53 | 0.153 | (1.886)", "0.00 | 0.00 | 0.000 | (1.136)", "0.25 | 0.37 | 0.068 | 0.635", "0.50 | 0.73 | 0.263 | 0.278", "0.75 | 1.10 | 0.576 | 0.069", "1.00 | 1.46 | 0.996 | 0.000", "1.36 | 1.98 | 1.764 | 0.135", "1.76 | 2.56 | 2.816 | 0.594", "2.17 | 3.17 | (4.032) | 1.395", "2.60 | 3.80 | – | 2.596"]}, "host_crystal": {"primitive_cell_Å": ["-4.7596 0.0000 0.0000", "2.3798 -4.1219 0.0000", "-2.3798 1.3740 4.3321"], "supercell_matrix": [[-2, -3, -1], [0, 2, -1], [3, 0, -1]], "nearest_image_Å": 12.7, "means_over_directions_in_r²SCAN": {"optical_permittivity": 3.1, "static_permittivity": 10.1, "mean_longitudinal_optical_phonon_meV": 108}, "masses_of_one_band_and_valley_in_HSE06": {"electron": {"density_of_states": 0.38, "harmonic_mean": 0.38}, "hole": {"density_of_states": 2.1, "harmonic_mean": 0.9}}}, "notes_on_the_results": {"notes_with_values_in_HSE06_unless_they_name_another_method": ["At the other charge's structure Mn_Al(0) has a lower electronic state than the one whose values are given: by 0.09 eV in HISS (net spin 2 μB) and 0.12 eV in r²SCAN (net spin 2 μB).", "In HSE06 and HISS the carrier changes its orbital on the defect between the minima. The curves keep to one orbital, so barriers beyond that change are less sure."]}, "run_times": ["HSE06 relaxation and search for lower electronic states in our DFT code, 3 runs (190 atoms): 22 to 46 s each on one H100.", "HSE06 in our DFT code: both charges' relaxations, the points of both curves, and the searches for lower electronic states (190 atoms): 211 s on one H100.", "HSE06 relaxation of the perfect supercell, and band edges in the primitive cell, in our DFT code (190 atoms): 22 s on one H200.", "HSE06 electron–phonon couplings with the band edges in our DFT code (190 atoms): 132 s on one H100.", "DD-r²SCAN in our DFT code: both charges' relaxations, the points of both curves, and the searches for lower electronic states (190 atoms): 299 s on one H100.", "DD-r²SCAN relaxation of the perfect supercell, and band edges in the primitive cell, in our DFT code (190 atoms): 14 s on one H200.", "HISS in our DFT code: both charges' relaxations, the points of both curves, and the searches for lower electronic states (190 atoms): 309 s on one H100.", "HISS relaxation of the perfect supercell, and band edges in the primitive cell, in our DFT code (190 atoms): 28 s on one H200.", "r²SCAN in our DFT code: both charges' relaxations, the points of both curves, and the searches for lower electronic states (190 atoms): 1,069 s on 32 vCPUs (AMD EPYC 9755).", "r²SCAN relaxation of the perfect supercell, and band edges in the primitive cell, in our DFT code (190 atoms): 12 s on 32 vCPUs (AMD EPYC)."]}